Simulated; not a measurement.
{"formula": "Ni9InGa2", "space_group": "P4/mmm", "property": "orbital make-up of the electronic states", "method": {"name": "r²SCAN, with Löwdin's projections of the states", "program": "our DFT code", "known_error": "In our tests on 61 crystals, our DFT code and VASP agreed within 0.05 eV on a centre and 1 point on a share nine times in ten, but another choice of orbitals often changes a share by 10 to 60% of itself, and typically moves a centre by 0.1 eV, or by 0.3 for an early metal's d and 0.7 for a metal's p."}, "notes": ["Our DFT code projects the states on free atoms' orbitals, made orthogonal by Löwdin's method, and our own script averages over energy, so counts and shares are approximate.", "A shell's centre is the mean energy of the middle 80% of its filled states, over all its element's atoms, and its marks are the means around their 10% and 90% points. Its count includes its share of the bonds, so a formally empty shell has one too.", "Energies are from the Fermi level, and states are counted down to −12 eV, or −17 for In 5s, In 5p, Ga 4s and Ga 4p. A shell may have gaps between its marks, so its centre is a mean and needn't be a level. Weight in a distant band can pull a mark far out, and the centre too.", "Densities of states are of both spins, and are converged to about 5%, except beside narrow peaks and in dips. Those at the Fermi level are averaged over about 0.1 eV, so beside a steep edge they take in its tail.", "The rest of the states lies in shells that aren't named, such as most elements' outer s, or in no orbital, as between the atoms. Most metals' empty p shells aren't projected on, so their neighbours' counts and shares take in part of that weight.", "These states are calculated without spin–orbit coupling, which would split In 5p.", "The remaining notes are on the crystal's structure and ground state.", "r²SCAN can give a metal moments that are too large, or that the real one lacks, and can choose the wrong order."], "values": {"filled_shells": {"Ni 3d": {"electrons_per_atom": 8.8, "centre_eV": -1.9, "lower_mark_eV": -3.6, "upper_mark_eV": -0.7}, "In 5s": {"electrons_per_atom": 1.3, "centre_eV": -6.75, "lower_mark_eV": -9.2, "upper_mark_eV": -2.3}, "In 5p": {"electrons_per_atom": 2.4, "centre_eV": -4.12, "lower_mark_eV": -7.5, "upper_mark_eV": -1.8}, "Ga 4s": {"electrons_per_atom": 1.3, "centre_eV": -7.42, "lower_mark_eV": -9.8, "upper_mark_eV": -2.2}, "Ga 4p": {"electrons_per_atom": 2.5, "centre_eV": -4.33, "lower_mark_eV": -7.4, "upper_mark_eV": -1.9}}, "states_at_the_fermi_level_per_eV_per_atom": 0.57, "mean_states_per_eV_per_atom_in_ranges_from_the_fermi_level": {"−1.5 to 0 eV": 2.03, "−0.3 to 0 eV": 0.57, "0 to 0.3 eV": 0.68, "0 to 1.5 eV": 0.45}, "shares_at_the_fermi_level_percent": {"Ni 3d": 81, "Ga 4p": 4, "Ga 4s": 3, "In 5p": 2, "In 5s": 2, "the rest": 8}, "states_at_the_fermi_level_per_eV_per_atom_of_its_element": {"Ni 3d": 0.62, "In 5s": 0.13, "In 5p": 0.14, "Ga 4s": 0.11, "Ga 4p": 0.14}}, "structure": {"cell": {"a": 3.603, "c": 10.728}, "sites": [["Ni", "1a", 0, 0, 0], ["Ni", "2e", 0, 0.5, 0.5], ["Ni", "2g", 0, 0, 0.3388], ["Ni", "4i", 0, 0.5, 0.1792], ["In", "1c", 0.5, 0.5, 0], ["Ga", "2h", 0.5, 0.5, 0.3386]], "relaxed_in": "r²SCAN", "starting_structure": "a calculated one from the Alexandria database"}, "ground_state": {"method": "r²SCAN", "program": "our DFT code", "energy_above_hull_meV_per_atom": 28, "magnetic_order": "ferromagnetic"}, "notes_on_the_results": {"notes": ["Within 1.5 eV of the Fermi level the density of states, per eV and atom and averaged over about 0.1 eV, is highest (3.00) at −1.10 eV. It stays above half of that from −1.98 to −0.53 eV, which reaches beyond those 1.5 eV. Within 1.5 eV of the Fermi level it is lowest (0.29) at +0.70 eV."]}, "run_times": {"this_property": ["Our DFT code, r²SCAN single point with density of states (12 atoms, 400 k-points, 1,944-point k-mesh for the density of states, spin-polarised): 78 s on 16 vCPUs (Intel Xeon)."]}}